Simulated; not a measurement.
{"formula": "ErOBr", "space_group": "P4/nmm", "property": "band gap", "method": {"name": "HSE06, without phonons or spin–orbit coupling", "program": "our DFT code", "known_error": "In our tests on crystals other than halides to which it gave 4 to 6 eV, HSE06 missed 14 measured band gaps by 0.4 eV on average, nearly always too narrow, and 28 edges of absorption by as much, either way."}, "notes": ["Real 4f levels can lie within the gap, and absorb light below it.", "The remaining notes are on the crystal's structure and ground state.", "Er is calculated as trivalent, with its 4f electrons held in the core, so their moment and levels are left out. Its PAW file is pslibrary's, regenerated with an added f projector that was set by agreement with VASP."], "structure": {"origin_choice": 2, "cell": {"a": 3.774, "c": 8.254}, "sites": [["Er", "2c", 0.25, 0.25, 0.1348], ["O", "2a", 0.75, 0.25, 0], ["Br", "2c", 0.25, 0.25, 0.668]], "relaxed_in": "r²SCAN+rVV10", "starting_structure": "a calculated one from the Materials Project"}, "values": {"band_gap_eV": 5.58, "gap_type": "direct", "valence_top_at": "Γ", "conduction_bottom_at": "Γ", "least_direct_gap_eV": 5.58}, "ground_state": {"method": "r²SCAN+rVV10", "program": "our DFT code", "energy_above_hull_meV_per_atom": 0, "band_gap_eV": 4.85, "magnetic_order_without_4f_moments": "none"}, "run_times": {"this_property": ["Our DFT code, HSE06 single point with band energies (6 atoms, 75 k-points, bands at 2 k-points): 19 s on 16 vCPUs (Intel Xeon)."]}}